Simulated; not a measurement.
{"formula": "Y7Zn", "space_group": "P4/mmm", "property": "relaxed structure and formation energy", "method": {"name": "r²SCAN", "program": "our DFT code", "known_error": "On alloys and other crystals with few anions or none in our tests, it missed measured formation enthalpies by 0.05 eV per atom and volumes by 1.5% on average. Its competing phases and elements may have used any of our builds. Put on one zero, their energies agreed within 0.13 meV per atom in nine of ten, but about one magnetic run in fifty ended in another state."}, "notes": ["A learned potential took the relaxation's first steps, and DFT finished it. No distortion of lower symmetry was looked for, except any that an order of spins or orbitals brings, so the crystal may be unstable against one.", "The hull is built from a list of measured and predicted phases of these elements, in the same method. Most of those were relaxed by a learned potential and then loosely by DFT, which in a few left the potential's cell as it was.", "In our tests the cohesive energies of 22 transition metals missed by 0.4 eV per atom on average, and a compound carries its elements' errors in proportion.", "The states at the Fermi level are averaged over about 0.1 eV.", "A label such as Y1 counts that element's sites, in the structure's order.", "The formation energy is relative to hcp Y (ferromagnetic in r²SCAN, unlike the real metal; the moments lower that metal by about 40 meV per Y atom) and hcp Zn.", "Our list of phases has no other structure of this formula, so none was compared."], "caution": "Some of these results are doubtful; see the notes after them.", "values": {"formation_energy_eV_per_atom": -0.061, "energy_above_hull_meV_per_atom": 41, "cohesive_energy_eV_per_atom": 3.85, "band_gap_eV": 0.0, "states_at_fermi_level_per_eV_per_atom": 0.94, "unenhanced_sommerfeld_coefficient_mJ_per_K2_per_mol_of_atoms": 2.22, "density_g_per_cm3": 4.64, "volume_Å3_per_atom": 30.78, "magnetic_order": "antiferromagnetic", "kind_of_order_is_decided_in_this_method": true, "net_moment_μB_per_formula_unit": 0.0, "dimensions_of_bonding": 3, "is_polar": false, "nearest_neighbours_Å": {"Y–Zn": 3.09, "Y–Y": 3.51}, "neighbours": {"Y1": "12 Y (4 at 3.60 and 8 at 3.63 Å) [cuboctahedron]", "Y2": "12 Y (4 at 3.59, 4 at 3.60 and 4 at 3.65 Å) [cuboctahedron]", "Y3": "12 Y (4 at 3.59, 4 at 3.60 and 4 at 3.63 Å) [cuboctahedron]", "Y4": "4 Zn at 3.09 Å and 9 Y (1 at 3.51, 4 at 3.60 and 4 at 3.65 Å)", "Zn": "8 Y at 3.09 Å [cube]"}, "shortest_distances_of_other_pairs_Å": {"Zn–Zn": 3.6}, "lowest_mixture_of_other_formulas": [{"formula": "Y", "share_of_atoms": 0.625}, {"formula": "Y2Zn", "space_group": "Pnma", "share_of_atoms": 0.375, "formation_energy_eV_per_atom": -0.273, "structure_is_from": "OQMD"}], "energy_above_that_mixture_meV_per_atom": 41}, "structure": {"cell": {"a": 3.604, "c": 18.958}, "sites": [["Y", "1a", 0, 0, 0], ["Y", "2g", 0, 0, 0.2699], ["Y", "2h", 0.5, 0.5, 0.1362], ["Y", "2h", 0.5, 0.5, 0.4075], ["Zn", "1b", 0, 0, 0.5]], "relaxed_in": "r²SCAN", "before_relaxation": {"source": "a calculated one from the Alexandria database", "space_group": "P4/mmm", "cell": {"a": 3.577, "c": 18.857}, "sites": [["Y", "1a", 0, 0, 0], ["Y", "2g", 0, 0, 0.2681], ["Y", "2h", 0.5, 0.5, 0.1348], ["Y", "2h", 0.5, 0.5, 0.4062], ["Zn", "1b", 0, 0, 0.5]]}}, "repeats": [{"of": "relaxation and ground state", "report": ["VASP relaxed Y₇Zn again in r²SCAN, from our DFT code's structure but with its own starting spins, with VASP's own PAW files and energies of the elements. Our DFT code's values are in brackets.", "It has space group P4/mmm, with a = 3.604 Å (3.604 Å), c = 18.990 Å (18.958 Å), and no atom shifted by more than 0.003 Å within the cell.", "Formation energy: −0.062 eV per atom (−0.061).", "Volume: 30.83 Å³ per atom (30.78).", "Net moment: 0.00 μB per formula unit (0.00).", "Largest site moment: 0.28 μB (0.29).", "Magnetism: antiferromagnetic, with no net moment. Spins are parallel out to 3.51 Å, and opposed in half of the Y1–Y1 pairs at 3.60 Å and in half of the Y4–Y4 pairs at 3.60 Å. The spins form (100) layers 1.8 Å apart, two up and two down. The moments within atomic spheres, whose radii are about 0.4 of each atom's shortest bond and so grow with it, are Y1 ±0.28, Y4 ±0.14 μB. DFT often gives a metal weak moments that the real one lacks, so these may not be real.", "This is the lowest state found from 19 collinear starts. On one structure close to the final one, rougher runs with fewer k-points give the states these energies in meV per magnetic atom, by the share of Y1–Y1 pairs that are opposed: this order (half at 3.60 Å), −46; parallel (0.6 μB on only 1/6 of the Y), −19.5; parallel (0.2 to 0.6 μB on Y), 0. With each relaxed and with the full k-points, this state lies 27 meV per magnetic atom below parallel spins. The atoms that count as magnetic here are 3/7 of the Y.", "VASP gave no result for the bands, so that hasn't been repeated."], "run_times": {"this_calculation": ["The learned potential PET-OMat, finite-difference Hessian to precondition DFT's relaxation, 6 runs: from 7 s (8 atoms) to 14 s (16 atoms) on 4 vCPUs (AMD EPYC), summing to 62 s."]}}], "notes_on_the_results": {"notes": ["The relaxed crystal is itself among the listed phases, one from Alexandria.", "DFT often gives a metal weak moments that the real one lacks, so this one's may not be real.", "In its magnetic order, a distortion shifts atoms by up to 0.02 Å, which is averaged out in the structure that is given."]}, "run_times": {"relaxation_and_ground_state": ["The learned potential PET-MAD, first guess at the structure, which DFT may not use (8 atoms): 10 s on 4 vCPUs (AMD EPYC).", "Our DFT code, r²SCAN single point, 11 runs (8 atoms): from 11 s (256 k-points, light settings) to 52 s (256 k-points, spin-polarised, light settings) on 4 vCPUs (AMD EPYC), summing to 6.5 min.", "Our DFT code, r²SCAN single point, 9 runs (spin-polarised, light settings): from 19 s (16 atoms, 128 k-points) to 1.8 min (32 atoms, 64 k-points) on 16 vCPUs (AMD EPYC), summing to 6.5 min.", "Our DFT code, r²SCAN relaxation, 4 runs (spin-polarised): from 26 s (8 atoms, 162 k-points, 6 steps) to 67 s (16 atoms, 200 k-points, 2 steps) on 16 vCPUs (AMD EPYC), summing to 3.3 min.", "Our DFT code, r²SCAN single point, 3 runs (16 atoms, 128 k-points, spin-polarised, light settings): 37 to 59 s each on 16 vCPUs (AMD EPYC), summing to 2.3 min.", "Our DFT code, r²SCAN single point with band energies (16 atoms, 200 k-points, bands at 120 k-points, spin-polarised): 86 s on 16 vCPUs (AMD EPYC).", "Together these used 4.0 vCPU-hours."]}}